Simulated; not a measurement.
{"material": "amorphous Si₇₁P₁₈Li₁₁ oxide", "nominal_atomic_percent": {"Li": 3.76, "O": 65.81, "P": 6.15, "Si": 24.27}, "how_its_cells_were_made": "The learned potential PET-MAD-S 1.6 cooled 6 melts of about 100 atoms (starting temperature 4200 to 4500 K) at 120 K/ps, with its pressure corrected to DFT's, to 45% of their starting temperature, and then to 300 K in a few ps. VASP, in r²SCAN+rVV10 without spin, then relaxed each glass's atoms and volume at 0 K. Springs kept the hot anions from pairing. So fast a quench leaves more disorder than a real glass has, and the composition may really crystallise or unmix.", "cell": "Number 3 of 6. One cell's values scatter about the glass's.", "atoms_in_the_cell": {"Li": 4, "O": 65, "P": 6, "Si": 24}, "structure": {"method": "A learned potential's quench, last relaxed in r²SCAN+rVV10 by our DFT code.", "cubic_cell_side_angstrom": 11.096, "positions_angstrom": {"Li": [[9.92, 0.91, 3.15], [10.34, 5.36, 1.36], [5.16, 2.9, 5.19], [7.65, 5.79, 1.68]], "O": [[6.43, 4.45, 8.55], [3.13, 3.94, 11.0], [0.48, 10.83, 0.18], [7.02, 2.44, 6.07], [8.34, 1.81, 8.26], [3.94, 2.38, 9.19], [4.57, 8.16, 10.95], [0.58, 1.2, 7.83], [2.35, 2.41, 1.93], [8.65, 4.01, 5.14], [0.57, 0.09, 3.11], [1.44, 9.81, 7.74], [4.88, 2.48, 1.38], [10.42, 3.42, 8.44], [6.03, 8.98, 9.01], [3.54, 11.0, 8.7], [4.46, 4.94, 6.7], [6.53, 3.35, 3.88], [4.09, 6.11, 4.54], [10.89, 5.28, 4.7], [7.52, 10.09, 2.92], [8.39, 10.0, 8.79], [6.41, 2.78, 10.4], [8.59, 6.59, 4.88], [5.46, 10.62, 4.5], [8.08, 7.63, 9.91], [0.82, 4.41, 1.57], [6.58, 6.43, 6.63], [1.51, 1.96, 10.43], [9.93, 1.66, 10.33], [6.51, 8.19, 4.54], [10.01, 8.75, 10.85], [9.09, 5.08, 2.7], [7.14, 1.03, 1.25], [4.18, 1.53, 5.78], [5.05, 6.52, 8.85], [11.05, 2.04, 1.51], [2.59, 6.7, 6.56], [0.24, 8.65, 1.9], [2.02, 6.76, 2.97], [5.29, 9.24, 2.28], [3.59, 4.53, 2.51], [7.32, 9.83, 0.12], [4.51, 6.84, 2.06], [10.13, 10.28, 6.88], [8.46, 3.91, 9.91], [2.97, 0.02, 3.98], [9.44, 10.68, 1.5], [1.06, 0.04, 5.54], [0.73, 3.02, 3.69], [5.19, 0.59, 10.6], [2.81, 8.86, 1.68], [3.49, 8.46, 8.53], [1.56, 9.09, 4.09], [3.67, 9.98, 6.28], [2.4, 4.53, 5.21], [9.98, 6.21, 10.85], [8.19, 8.49, 6.59], [8.56, 1.74, 4.11], [8.43, 7.5, 1.3], [5.89, 1.03, 8.07], [0.48, 3.15, 6.17], [7.68, 11.05, 6.5], [6.65, 5.23, 11.05], [1.86, 3.57, 8.45]], "P": [[6.94, 4.2, 10.04], [1.5, 10.67, 4.13], [3.31, 5.67, 5.85], [9.14, 7.41, 11.09], [0.94, 3.06, 2.15], [7.71, 2.84, 4.64]], "Si": [[4.77, 8.02, 9.36], [3.06, 9.79, 7.76], [0.21, 1.31, 0.02], [4.32, 8.32, 1.42], [5.92, 1.69, 0.43], [1.63, 8.31, 2.64], [0.61, 2.83, 7.72], [4.67, 0.95, 9.09], [7.46, 9.13, 9.77], [0.49, 10.88, 7.04], [0.83, 4.09, 4.95], [5.65, 5.63, 7.67], [2.59, 2.99, 9.77], [9.28, 5.26, 4.25], [10.63, 9.71, 0.9], [4.12, 0.08, 5.23], [7.8, 10.63, 1.43], [9.27, 2.66, 9.23], [8.6, 9.92, 7.18], [7.45, 7.42, 5.64], [6.19, 9.5, 3.62], [7.21, 1.32, 7.22], [3.56, 3.39, 1.38], [3.5, 6.05, 3.01]]}}, "density": {"method": "The volume that VASP's r²SCAN+rVV10 gave after the learned potential's quench.", "known_error": "It was 4% from the measured density (root mean square) in 45 oxide glasses and dense films.", "g_per_cm3": 2.34}, "thermal_conductivity": {"method": "Calculated by the harmonic theory of Allen and Feldman, in r²SCAN+rVV10 without spin, by our plane-wave PAW DFT code. That relaxed the cell's atoms again at its volume, to 0.003 eV/Å, and found its force constants by perturbation theory, at 500 eV and Γ. They were interpolated to 4×4×4 wavevectors, with the long-ranged forces of the Born charges. A mode's diffusivity sums its couplings to the others by the heat flux, and we gave that sum's delta function a Gaussian's standard deviation of 1.5 meV, which is four spacings of the lower half of the modes. The modes have Bose–Einstein statistics, and the structure is frozen at every temperature. Anharmonicity, the long free paths of sound waves, any electrons' heat and a film's interfaces are left out.", "known_error": "It usually reads low, and it failed its check on films. For about 55 bulk oxide glasses at room temperature, it gave a median 0.8 of the measured value, and 0.65 to 1.1 for eight in ten. About a quarter of those were measured as diffusivities, which we multiplied by our own heat capacities. For 19 oxide and nitride films the median was 0.8 too, but that range was 0.5 to 1.6, and it predicted the changes between one laboratory's films no better than assuming none. In–Zn and In–Ga–Zn oxides read 0.45 to 0.75, and no oxide of Hf or Zr could be checked. Other temperatures are nearly unchecked, and the cold values can be much lower still, as Si₃N₄'s was at 100 K.", "at_300_k_w_per_m_k": 0.938, "along_x_y_and_z_at_300_k_w_per_m_k": [1.08, 0.733, 1.0], "by_temperature_w_per_m_k": {"100 K": 0.47, "150 K": 0.651, "200 K": 0.778, "250 K": 0.869, "300 K": 0.938, "400 K": 1.03, "500 K": 1.09, "600 K": 1.13}}, "dielectric_response": {"method": "Perturbation theory in r²SCAN+rVV10 by our DFT code, on a shifted 2×2×2 mesh, with the ions' part from the harmonic modes at Γ. One soft mode can dominate that part in a cell.", "known_error": "These weren't themselves checked against measurements. In 356 oxide cells both constants were a median 2% above those of a method in VASP, whose static constant erred by about 25% against measured oxides. That one was 1.6 to 1.8 times too high for five of nine films with much La or Zr, and only 0.4 to 0.6 of the four highest measured constants, those of Nb₂O₅, SrTa₂O₆, LaLuO₃ and a bismuth borate.", "electronic_dielectric_constant": 2.24, "static_dielectric_constant": 4.4, "mean_born_charges_e": {"Li": 1.07, "O": -1.59, "P": 3.3, "Si": 3.3}}, "run_times": ["r²SCAN+rVV10 relaxation, perturbation theory with a field and Allen–Feldman sums in our DFT code (99 atoms): 408 s on 16 vCPUs (AMD EPYC)."]}